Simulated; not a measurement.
{"formula": "Ca2ZrTiGe2O10", "space_group": "P-1", "property": "effective masses", "method": {"name": "r²SCAN without spin–orbit coupling or phonons, as the bare bands' conductivity masses, averaged over each edge's carriers at 300 K", "program": "The DFT code and BoltzTraP2 26.3.1"}, "notes": ["A carrier's mass is the harmonic mean over directions.", "The distance to the next band is the least at one k-point, among the states within 0.1 eV of the edge.", "Values are capped at 50 mₑ. A heavier mass is only rough, and the interpolation's noise can make it far too light.", "Coordinates of k are in the reciprocal axes of the conventional cell.", "The remaining notes are on the crystal's structure and ground state.", "In a wide-gap oxide of Ti, V, Nb, Ta, Mo or W, the gap in r²SCAN is typically 0 to 15% below the measured edge of absorption, by our tests."], "caution": "Some of these results are doubtful; see the notes after them.", "values": {"electron_mass_mₑ": 4.7, "electron_masses_by_direction_mₑ": {"along a": 1.9, "at 12° from c": 12, "normal to the ac plane": "over 50"}, "electron_density_of_states_mass_mₑ": 5.3, "effective_density_of_conduction_states_at_300_K_per_cm3": 3.1e+20, "conduction_bottom_at": "Γ", "distance_to_the_next_conduction_band_eV": 0.27, "hole_mass_mₑ": 2.9, "hole_masses_by_direction_mₑ": {"at 9° from the normal to the ab plane": 1.6, "at 14° from [110]": 3.5, "at 10° from [1−10]": 7.0}, "hole_density_of_states_mass_mₑ": 4.6, "effective_density_of_valence_states_at_300_K_per_cm3": 2.5e+20, "valence_top_at": "near k = (0.14, 0.31, −0.42)", "distance_to_the_next_valence_band_eV": 0.11}, "structure": {"cell": {"a": 5.479, "b": 5.728, "c": 7.316, "alpha": 104.93, "beta": 101.63, "gamma": 107.1}, "sites": [["Ca", "2i", 0.3356, 0.6772, 0.7063], ["Zr", "1a", 0, 0, 0], ["Ti", "1b", 0, 0, 0.5], ["Ge", "2i", 0.3248, 0.6865, 0.2538], ["O", "2i", 0.0921, 0.9405, 0.7389], ["O", "2i", 0.0769, 0.6773, 0.3764], ["O", "2i", 0.2855, 0.3766, 0.1091], ["O", "2i", 0.3187, 0.8858, 0.1101], ["O", "2i", 0.3821, 0.2315, 0.55]], "relaxed_in": "r²SCAN", "starting_structure": "a calculated one from the Materials Project"}, "ground_state": {"method": "r²SCAN", "program": "dft", "energy_above_hull_meV_per_atom": 5, "magnetic_order": "none"}, "notes_on_the_results": {"notes": ["Electrons, whose edge lies at Γ: 1.85 mₑ along a, 12.5 at 12° from c and 54 normal to the ac plane, with a harmonic mean of 4.70. Their density-of-states mass, with all bands and valleys, is 5.33 mₑ. At the edge's own wavevector, the next band lies 0.34 eV higher. Among the states within 0.1 eV of the edge, that vertical distance falls to about 0.27 eV."], "on_the_method": {"known_error": "We have no test on bands as narrow as its electrons', whose masses depend strongly on the functional, and whose real carriers often hop as small polarons, while in our tests the holes' masses of nine semiconductors were 13% off HSE06's."}}, "run_times": {"this_property": ["r²SCAN single point with band energies, 5 runs (16 atoms, 60 k-points): from 13 s (bands at 267 k-points) to 16 s (bands at 320 k-points) on 16 vCPUs (AMD EPYC), summing to 71 s.", "r²SCAN single point with band energies (16 atoms, 60 k-points, bands at 1 k-point): 17 s on 4 vCPUs (AMD EPYC).", "BoltzTraP2, band interpolation and Boltzmann transport (16 atoms, 7 bands, 660 irreducible k-points): 18 s on 4 vCPUs (AMD EPYC).", "Together these used 21 vCPU-minutes."]}}